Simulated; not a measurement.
{"formula": "YFe2SiP", "space_group": "I4mm", "property": "magnetic ordering temperature, exchange couplings and magnons", "method": {"name": "r²SCAN linear response, with a classical Monte Carlo", "program": "The DFT code and UppASD 6.0.2"}, "notes": ["The spins are turned slightly, with all the electrons free to relax, and the energy is mapped on E = −Σ J e·e over pairs of unit vectors, so a positive J favours parallel spins.", "The model leaves out anisotropy, which can hold a collinear order against a small gain.", "The Curie–Weiss temperature is much rougher than an ordering temperature, and can have the wrong sign where couplings compete.", "A coupling's neighbours are the number of such pairs that an atom of its first site has, on average.", "The remaining notes are on the crystal's structure and ground state.", "r²SCAN puts the magnetic metals Cr, Fe and Co too low in energy beside many of their compounds, so one that has been made can seem unstable, most of all where that element is among its competing phases.", "r²SCAN can give a metal moments that are too large, or that the real one lacks, and can choose the wrong order."], "caution": "Some of these results are doubtful; see the notes after them.", "structure": {"cell": {"a": 3.888, "c": 9.782}, "sites": [["Y", "2a", 0, 0, 0], ["Fe", "4b", 0, 0.5, 0.2446], ["Si", "2a", 0, 0, 0.3723], ["P", "2a", 0, 0, 0.6221]], "relaxed_in": "r²SCAN", "starting_structure": "a calculated one from the Open Quantum Materials Database"}, "values": {"neel_temperature_K": null, "mean_field_temperature_K": null, "curie_weiss_temperature_K": -311, "model_keeps_the_order": false, "magnon_bandwidth_meV": null, "mean_spins_with_what_they_induce_μB": {"Fe": 1.91}, "chief_couplings": [{"pair": "Fe–Fe", "distance_Å": 2.75, "neighbours": 2, "spins": "parallel", "J_meV": 59.3}, {"pair": "Fe–Fe", "distance_Å": 2.75, "neighbours": 2, "spins": "opposed", "J_meV": -58.9}, {"pair": "Fe–Fe", "distance_Å": 3.89, "neighbours": 4, "spins": "opposed", "J_meV": -20.6}, {"pair": "Fe–Fe", "distance_Å": 4.89, "neighbours": 2, "spins": "opposed", "J_meV": 5.2}, {"pair": "Fe–Fe", "distance_Å": 5.5, "neighbours": 2, "spins": "parallel", "J_meV": -10.1}, {"pair": "Fe–Fe", "distance_Å": 5.5, "neighbours": 2, "spins": "parallel", "J_meV": -2.2}, {"pair": "Fe–Fe", "distance_Å": 5.61, "neighbours": 8, "spins": "half opposed", "J_meV": -2.5}, {"pair": "Fe–Fe", "distance_Å": 6.15, "neighbours": 4, "spins": "opposed", "J_meV": -2.9}, {"pair": "Fe–Fe", "distance_Å": 6.15, "neighbours": 4, "spins": "parallel", "J_meV": -2.1}, {"pair": "Fe–Fe", "distance_Å": 6.25, "neighbours": 4, "spins": "parallel", "J_meV": 7.6}, {"pair": "Fe–Fe", "distance_Å": 6.25, "neighbours": 4, "spins": "parallel", "J_meV": 3.7}]}, "ground_state": {"method": "r²SCAN", "program": "dft", "energy_above_hull_meV_per_atom": 154, "magnetic_order": "antiferromagnetic"}, "notes_on_the_results": {"notes": ["With all its spins parallel, the crystal lies 16 meV per spin above this order in r²SCAN, which is far less than in the model. So its spins don't follow the model, and none of these values can be relied on.", "In this calculation it is a metal.", "All of one atom's couplings add up to: Fe +312 meV. In such a sum each counts as positive where it favours this order. The model fades them out between 12 and 24 Å, and each sum is of the faded ones, though the chief couplings are given whole. Pairs that the crystal's symmetry relates have different couplings in this order, which no Heisenberg model on a rigid lattice would give. One cause may be that the order strains the cell, so that the pairs' lengths differ from those listed by up to 0.07 Å. The couplings are therefore averaged for all but the magnons, and then add up to: Fe +86.2 meV. In the model, parallel spins lie 83 meV per spin above this order, with the structure held.", "Cooled in UppASD, the model ends in a spiral or canted state, 2.4 meV per spin below this order. That gain is 5.3% of the cooled state's energy. In that state the Fe–Fe pairs at 3.89 Å that are opposed in this order have a mean cosine of −0.84, and the Fe–Fe pairs at 6.25 Å that are parallel in this order have a mean cosine of +0.84.", "In a classical Monte Carlo (UppASD) the cooled state orders at 247 K, against 351 K in mean field. Since that state isn't the collinear order that was calculated, neither of its temperatures is given as a value. Couplings from small turns may not hold so far from the calculated order, so they suggest only that turning some spins would lower it.", "The response is on a k-mesh of 675 points, with a smearing of 0.1 eV.", "A metal's distant couplings converge slowly. In our test on 142 metals of up to 16 atoms, by the force theorem, a k-mesh 1.5 times as fine, with the couplings faded out by 36 Å, changed the mean-field temperature by a median 1%. It changed those stiffnesses and magnon speeds that we would give as values by a median 3%, and one in ten by over 14%, and it reversed the order's stability against small turns in 9 of the metals.", "The remaining notes are on the crystal's structure and ground state.", "In its magnetic order, a distortion strains the crystal by up to 1.4%, which is averaged out in the structure that is given."]}, "run_times": {"this_property": ["r²SCAN single point (10 atoms, 5×5×5 k-mesh, spin-polarised, light settings): 16 s on 4 vCPUs (AMD EPYC).", "r²SCAN single point with exchange couplings (10 atoms, 675 k-points, spin-polarised): 5.5 min on 16 vCPUs (Intel Xeon).", "UppASD, classical Heisenberg Monte Carlo temperature scan with the model's ground state and spin waves (4 spins and 3,112 couplings per cell, supercells of some thousands of spins): 12 min on 4 vCPUs (AMD EPYC).", "Together these used 2.3 vCPU-hours."]}}